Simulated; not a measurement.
{"formula": "NH4PO2N2H4", "space_group": "P2_1/c", "property": "refractive index and optical absorption", "method": {"name": "r²SCAN+rVV10 by independent particles, moved to HSE06's gap, without excitons, local fields, phonons or spin–orbit coupling", "program": "dft", "known_error": "In our tests on three crystals of molecules or rare-gas atoms the refractive index was 6 to 9% too high, partly because their relaxed cells are denser than the measured ones."}, "notes": ["The onsets rest on HSE06's gap, which is too narrow in such crystals, and leave out excitons, which lower a real edge and so take back much of that error, or reverse it. In our two tests, that gap lay 0.3 and 0.4 eV above the measured edge of absorption.", "The remaining notes are on the crystal's structure and ground state.", "In a crystal of molecules, the gap in r²SCAN+rVV10 was typically 35 to 45% narrower than by G₀W₀ in our tests."], "values": {"refractive_index_at_long_wavelengths": 1.55, "electronic_permittivity": 2.4, "refractive_index_at_589_nm": 1.56, "refractive_index_at_589_nm_by_polarisation": {"at 6° from c": 1.55, "along b": 1.56, "nearly perpendicular to the bc plane": 1.58}, "birefringence_at_long_wavelengths": 0.027, "birefringence_at_589_nm": 0.027, "abbe_number": 72, "onset_of_direct_absorption_at_1_per_μm_eV": 7.2, "onset_above_band_gap_eV": 0.85, "onset_of_direct_absorption_at_10_per_μm_eV": 8.17, "direct_absorption_at_589_nm_per_μm": 0, "efficiency_of_an_ideal_solar_cell_0.5_μm_thick_by_direct_absorption_percent": 0.0}, "structure": {"cell": {"a": 6.895, "b": 8.223, "c": 8.935, "beta": 112.26}, "sites": [["P", "4e", 0.2043, 0.1621, 0.4272], ["O", "4e", 0.0283, 0.7037, 0.1319], ["O", "4e", 0.3444, 0.1937, 0.9379], ["N", "4e", 0.2304, 0.0299, 0.2958], ["N", "4e", 0.2396, 0.6307, 0.4597], ["N", "4e", 0.2947, 0.0724, 0.6085], ["H", "4e", 0.1274, 0.5641, 0.7601], ["H", "4e", 0.1579, 0.6789, 0.5254], ["H", "4e", 0.1614, 0.6607, 0.3388], ["H", "4e", 0.2096, 0.5276, 0.1144], ["H", "4e", 0.2527, 0.5054, 0.469], ["H", "4e", 0.3088, 0.1472, 0.7033], ["H", "4e", 0.381, -0.0085, 0.3222], ["H", "4e", 0.3927, 0.6751, 0.5002]], "relaxed_in": "r²SCAN+rVV10", "starting_structure": "a calculated one from the Materials Project"}, "ground_state": {"method": "r²SCAN+rVV10", "program": "dft", "energy_above_hull_meV_per_atom": 0, "magnetic_order": "none"}, "notes_on_the_results": {"notes": ["Every transition is moved up by 1.24 eV, which makes the least direct gap 6.35 eV, as in HSE06. That is also its band gap.", "The transition across r²SCAN+rVV10's least direct gap, at Γ, is forbidden or nearly so: its Kane energy 2|p|²/m is under 0.01 eV. The first transition at that point whose mean Kane energy is 1 eV or more lies 1.43 eV higher.", "Direct absorption that is under 1 per μm, but can still matter in a thick piece, begins at the least direct gap of 6.35 eV.", "Some polarisation reaches 1 per μm at 6.97 eV, and at 7.37 eV all of them do, a spread of 0.40 eV. The first polarisation lies at 12° from a and the last along c, 53° apart.", "Up to 13 eV, the mean ε₂, smoothed by 0.1 eV, has a peak of 2.3 at 10.9 eV."]}, "run_times": {"this_property": ["HSE06 single point with band energies (56 atoms, 20 k-points, bands at 7 k-points): 25 s on 16 vCPUs (AMD EPYC).", "r²SCAN+rVV10 single point with independent-particle optics (56 atoms, 40 k-points, 203 bands, k·p interpolation between the k-points): 35 s on 16 vCPUs (AMD EPYC).", "r²SCAN+rVV10 single point with independent-particle optics (56 atoms, 40 k-points, 1 k-point for the optics, 86 empty bands): 25 s on 16 vCPUs (AMD EPYC).", "Together these used 23 vCPU-minutes."]}}